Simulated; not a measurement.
{"formula": "Rb2TlNpSe4", "space_group": "P2/m", "property": "altermagnetism and spin splitting", "method": {"name": "r²SCAN+rVV10", "program": "dft", "known_error": "Its classing of a given order agreed with a second analysis for all 137 antiferromagnets in our tests, so it is as sure as the calculated order and structure."}, "notes": ["These values belong to the calculated collinear order, which may well not be the real one, and another order would have others.", "The values leave out spin–orbit coupling.", "The remaining notes are on the crystal's structure and ground state.", "A partly filled 5f shell has several states in r²SCAN, and a calculation can end in one that is up to 0.1 eV per atom above the lowest, with another gap and another ranking of the magnetic orders.", "The moments on neptunium are the spins alone, without the orbital moment, which opposes the spin and is usually as large or larger. The real moments on neptunium, and their order, may be quite different, or they may vanish.", "r²SCAN puts the filled 5f levels of neptunium too high and the empty ones too low, which can close a gap.", "r²SCAN+rVV10 can give a metal moments that are too large, or that the real one lacks, and can choose the wrong order."], "structure": {"cell": {"a": 7.609, "b": 4.227, "c": 8.208, "beta": 107.58}, "sites": [["Rb", "1a", 0, 0, 0], ["Rb", "1e", 0.5, 0.5, 0], ["Tl", "1f", 0, 0.5, 0.5], ["Np", "1g", 0.5, 0, 0.5], ["Se", "2m", 0.2396, 0, 0.6942], ["Se", "2n", 0.278, 0.5, 0.2985]], "relaxed_in": "r²SCAN+rVV10", "starting_structure": "a calculated one from the Alexandria database"}, "values": {"is_altermagnet": false, "largest_spin_moment_within_a_sphere_μB": 3.43}, "ground_state": {"method": "r²SCAN+rVV10", "program": "dft", "energy_above_hull_meV_per_atom": 54, "magnetic_order": "antiferromagnetic"}, "notes_on_the_results": {"notes": ["In the calculated order, spins are parallel out to 4.23 Å, and opposed in all of the Np–Np pairs at 7.61 Å and in all at 8.21 Å. The real crystal's pattern can be another.", "It isn't an altermagnet, since a translation takes one spin's atoms to the other's, which makes the two spins' bands the same at every k-point. None of the orders that were searched is one.", "The remaining notes are on the crystal's structure and ground state.", "Spin–orbit coupling takes the ground state's density of states at the Fermi level from 0.24 to 0.30 per eV per atom."]}}